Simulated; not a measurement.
{"formula": "Zr2AlSi2", "space_group": "Immm", "property": "Bader charges", "method": {"name": "r²SCAN, with Bader's analysis of the density", "program": "our DFT code", "known_error": "In our tests on over 100 crystals, our DFT code's and VASP's mean charges of an element differed by 0.01 e in the median, and by about 0.3 e at most, in perchlorates, where our DFT code's match a calculation with all the electrons."}, "notes": ["A Bader charge is not an oxidation state: in a salt it's usually smaller, and in an alloy it also counts how the atoms share the space.", "Our own script averages the atoms' charges, and gives any maximum of the density on a bond between two like atoms of a non-metal or metalloid to those atoms.", "Electrons between the atoms, as in an electride, count as an atom's unless the density has a maximum there."], "values": {"mean_charges_e": {"Zr": 1.35, "Al": 1.16, "Si": -1.93}, "mean_basin_volumes_Å3": {"Zr": 15.0, "Al": 10.6, "Si": 22.6}}, "structure": {"cell": {"a": 3.873, "b": 5.6, "c": 7.916}, "sites": [["Zr", "4i", 0, 0, 0.2909], ["Al", "2b", 0, 0.5, 0.5], ["Si", "4g", 0, 0.2872, 0]], "relaxed_in": "r²SCAN", "starting_structure": "a calculated one, made by putting other elements into a structure from the Materials Project or the Crystallography Open Database and relaxing it with the learned potential PET-OMat"}, "ground_state": {"method": "r²SCAN", "program": "our DFT code", "energy_above_hull_meV_per_atom": 4, "magnetic_order": "none"}, "run_times": {"this_property": ["Our DFT code, r²SCAN single point with Bader charges (5 atoms, 1,215 k-points): 17 s on 4 vCPUs (AMD EPYC)."]}}